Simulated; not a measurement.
{"formula": "LiTiSi2O6", "space_group": "C2/c", "property": "a calculation that gave no result", "of": {"calculation": "magnetocrystalline anisotropy", "settings": {"functional": "r2SCAN", "self-consistent": false}}, "method": {"name": "magnetocrystalline anisotropy, for the crystal as relaxed in r²SCAN+U (U = 1.4 eV on Ti)", "program": "dft"}, "notes": ["The remaining notes are on the crystal's structure and ground state.", "The measured crystal that matches it was made under high pressure, and may be only metastable at normal pressure.", "r²SCAN+U can choose the wrong magnetic order, or give one to a crystal that really has none.", "A U can give moments to a compound with one d electron that really has none, as it does the metal SrVO₃, and VO₂, whose ions really pair."], "caution": "The crystal's structure or ground state is in some doubt; see the notes after the results.", "structure": {"cell": {"a": 9.617, "b": 8.879, "c": 5.335, "beta": 109.93}, "sites": [["Li", "4e", 0, 0.2503, 0.25], ["Ti", "4e", 0, 0.5987, 0.25], ["Si", "8f", 0.1992, 0.088, 0.7266], ["O", "8f", 0.1193, 0.4159, 0.1586], ["O", "8f", 0.1255, 0.2513, 0.6558], ["O", "8f", 0.1433, -0.0079, 0.4498]], "relaxed_in": "r²SCAN+U (U = 1.4 eV on Ti)", "starting_structure": "a measured one from the Crystallography Open Database"}, "ground_state": {"method": "r²SCAN+U", "program": "dft", "energy_above_hull_meV_per_atom": 0, "magnetic_order": "ferromagnetic", "kind_of_order_is_decided_in_this_method": false}, "notes_on_the_results": {"notes": ["The anisotropy is not settled, since second variation couldn't be solved, and self-consistent runs alone aren't made for an order of so low a symmetry. The finest k-mesh has 75 points, with a smearing of 0.05 eV.", "The remaining notes are on the crystal's structure and ground state.", "The magnetic order is undecided, since the lowest states are too close to rank with confidence."]}, "run_times": {"this_calculation": ["r²SCAN single point with force-theorem magnetic anisotropy, stopped by an error (20 atoms, 45 k-points, spin-polarised): 21 s on 16 vCPUs (AMD EPYC).", "r²SCAN single point (20 atoms, 45 k-points, spin-polarised): 30 s on 4 vCPUs (AMD EPYC).", "r²SCAN single point (20 atoms, 75 k-points, spin-polarised): 13 s on 16 vCPUs (AMD EPYC).", "pymatgen, Ewald sums of magnetic dipoles: 1 s on 4 vCPUs (AMD EPYC).", "Together these used 11 vCPU-minutes."]}}